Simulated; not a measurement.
{"formula": "C5H12N8O8", "space_group": "I-4", "property": "spin–orbit splittings at the band edges", "method": {"name": "r²SCAN with spin–orbit coupling", "program": "dft", "known_error": "In our tests on 11 semiconductors with no atom heavier than tellurium, r²SCAN's split-off energies were typically 5% under the measured ones (in Carrier and Wei, arXiv:cond-mat/0403409), while its gaps are usually too narrow, and its spin splittings have had only one test against measurement (Sakano et al., arXiv:1205.3005)."}, "notes": ["The bands, and so the gap, were made self-consistent with spin–orbit coupling, with no atom moved.", "Coordinates of k are in the reciprocal axes of the conventional cell.", "The remaining notes are on the crystal's structure and ground state.", "In a crystal of molecules, the gap in r²SCAN+rVV10 was typically 35 to 45% narrower than by G₀W₀ in our tests."], "structure": {"cell": {"a": 9.562, "c": 5.993}, "sites": [["C", "2a", 0, 0, 0], ["C", "8g", 0.0188, 0.1265, 0.1557], ["H", "8g", 0.0486, 0.6829, 0.9879], ["H", "8g", 0.0728, 0.8646, 0.2635], ["H", "8g", 0.1099, 0.1118, 0.2628], ["O", "8g", 0.0593, 0.6581, 0.5638], ["O", "8g", 0.2352, 0.2461, 0.5556], ["N", "8g", 0.0337, 0.2599, 0.0438], ["N", "8g", 0.1573, 0.3206, 0.0101]], "relaxed_in": "r²SCAN+rVV10", "starting_structure": "a measured one from the Crystallography Open Database"}, "values": {"r²SCAN_gap_without_the_coupling_eV": 4.02, "r²SCAN_gap_with_the_coupling_eV": 4.02, "valence_top_at": "zone-boundary point k = (0.5, 0.5, 0.5)", "conduction_bottom_at": "near k = (0, 0, 0.5)", "valence_spin_splitting_meV": 1, "conduction_spin_splitting_meV": 0}, "ground_state": {"method": "r²SCAN+rVV10", "program": "dft", "energy_above_hull_meV_per_atom": 570, "magnetic_order": "none"}, "notes_on_the_results": {"notes": ["Without the coupling, neither edge is a threefold level that lies clear of the other bands, so no split-off energy is given.", "Spins at the valence edge: the band's two branches lie 1.0 meV apart. The edge is a valley away from the k-points at which time reversal makes them meet, so it has no linear coefficient.", "Spins at the conduction edge: the band's two branches lie within 1 meV of each other. The edge is a valley away from the k-points at which time reversal makes them meet, so it has no linear coefficient.", "The remaining notes are on the crystal's structure and ground state.", "Its volume ends 7% smaller than in the measured structure from which it began. The calculation leaves out thermal and zero-point expansion."]}, "run_times": {"this_property": ["r²SCAN single point (33 atoms, 32 k-points): 9 s on 4 vCPUs (Intel Xeon).", "r²SCAN single point (33 atoms, 160 k-points): 9 s on 16 vCPUs (AMD EPYC).", "r²SCAN single point with band energies, 2 runs (33 atoms, 32 k-points): 6 s (bands at 25 k-points) and 7 s (bands at 46 k-points) on 16 vCPUs (AMD EPYC).", "r²SCAN single point with band energies (33 atoms, 32 k-points, bands at 15 k-points): 15 s on 4 vCPUs (Intel Xeon).", "r²SCAN+SOC single point with band energies (33 atoms, 32 k-points, with a search for the band edges over many further k-points): 24 s on 16 vCPUs (AMD EPYC).", "Together these used 14 vCPU-minutes."]}}